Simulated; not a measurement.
{"formula": "YHfNi2P2", "space_group": "P6_3/mmc", "property": "Bader charges", "method": {"name": "r²SCAN, with Bader's analysis of the density", "program": "our DFT code", "known_error": "In our tests on over 100 crystals, our DFT code's and VASP's mean charges of an element differed by 0.01 e in the median, and by about 0.3 e at most, in perchlorates, where our DFT code's match a calculation with all the electrons."}, "notes": ["A Bader charge is not an oxidation state: in a salt it's usually smaller, and in an alloy it also counts how the atoms share the space.", "Our own script averages the atoms' charges, and gives any maximum of the density on a bond between two like atoms of a non-metal or metalloid to those atoms.", "Electrons between the atoms, as in an electride, count as an atom's unless the density has a maximum there.", "The values leave out spin–orbit coupling."], "values": {"mean_charges_e": {"Y": 1.74, "Hf": 1.82, "Ni": -0.59, "P": -1.19}, "mean_basin_volumes_Å3": {"Y": 14.6, "Hf": 13.0, "Ni": 14.3, "P": 18.7}}, "structure": {"cell": {"a": 3.777, "c": 15.14}, "sites": [["Y", "2b", 0, 0, 0.25], ["Hf", "2a", 0, 0, 0], ["Ni", "4f", "1/3", "2/3", 0.1131], ["P", "4f", "1/3", "2/3", 0.6187]], "relaxed_in": "r²SCAN", "starting_structure": "a calculated one, made by putting other elements into a structure from the Materials Project or the Crystallography Open Database and relaxing it with the learned potential PET-OMat"}, "ground_state": {"method": "r²SCAN", "program": "our DFT code", "energy_above_hull_meV_per_atom": 5, "magnetic_order": "none"}, "run_times": {"this_property": ["Our DFT code, r²SCAN single point with Bader charges (12 atoms, 676 k-points): 28 s on 4 vCPUs (AMD EPYC)."]}}